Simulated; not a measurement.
{"formula": "KMgAsO4·6H2O", "space_group": "Pmn2_1", "property": "lattice thermal conductivity", "of": {"temperature_K": 300}, "method": {"name": "harmonic phonons by finite displacements in r²SCAN+rVV10", "program": "Our DFT code for the forces and phonopy 4.13 for the interpolation, with our own scripts for the force constants and sums", "known_error": "In our tests of r²SCAN, 11 of 136 crystals with a measured structure had an imaginary mode, and in 7 crystals whose lowest mode was at 20i to 73i cm⁻¹, VASP's lay within 9 cm⁻¹ of it."}, "notes": ["Wavevectors q are in the reciprocal axes of the conventional cell.", "The remaining notes are on the crystal's structure and ground state.", "The gap in r²SCAN+rVV10 is typically 20 to 30% too narrow, by our tests."], "caution": "Some of these results are doubtful; see the notes after them.", "structure": {"cell": {"a": 7.19, "b": 6.21, "c": 10.773}, "sites": [["K", "2a", 0, 0.0976, -0.0052], ["Mg", "2a", 0, 0.1382, 0.3254], ["H", "4b", 0.1016, 0.7937, 0.4681], ["H", "4b", 0.1113, 0.4905, 0.1968], ["H", "4b", 0.1812, 0.8937, 0.6961], ["H", "4b", 0.1846, 0.6647, 0.9147], ["H", "4b", 0.1899, 0.2905, 0.5293], ["H", "4b", 0.2446, 0.865, 0.2054], ["As", "2a", 0, 0.501, 0.7235], ["O", "2a", 0, 0.3975, 0.2067], ["O", "2a", 0, 0.505, 0.8803], ["O", "2a", 0, 0.7542, 0.6654], ["O", "2a", 0, 0.8305, 0.4134], ["O", "4b", 0.1928, 0.3741, 0.6712], ["O", "4b", 0.2042, 0.0182, 0.2107], ["O", "4b", 0.2138, 0.2377, 0.4431]], "relaxed_in": "r²SCAN+rVV10", "starting_structure": "a calculated one from the Materials Project"}, "values": {"conductivity_W_per_m_K": null}, "ground_state": {"method": "r²SCAN+rVV10", "program": "our DFT code", "energy_above_hull_meV_per_atom": 22, "magnetic_order": "none"}, "notes_on_the_results": {"notes": ["No conductivity was calculated, since the Boltzmann equation needs every phonon to be real.", "There are imaginary modes at 8 of the 8 wavevectors that were calculated. The lowest calculated mode is 467i cm⁻¹ at q = (0, 1/2, 0). It has 98% of its kinetic energy on H. H moves furthest. So the crystal would distort at 0 K, unless zero-point motion prevents it. Heat can make such a structure stable, which harmonic phonons can't show."]}, "run_times": {"this_property": ["Our DFT code, r²SCAN+rVV10 single point, 358 runs: from 7 s (50 atoms, 32 k-points) to 1.8 min (100 atoms, 16 k-points) on 16 vCPUs, summing to 2.4 h.", "Our DFT code, r²SCAN DFPT permittivity and Born charges with their ground state (50 atoms, 24 k-points, further k-points of its own for the field's response): 14 s on 16 vCPUs (AMD EPYC).", "phonopy, phonon spectrum and thermal properties from given force constants (50 atoms): 38 s on 4 vCPUs (Intel Xeon).", "phonopy, phonon density of states from given force constants (50 atoms): 4 s on 4 vCPUs (Intel Xeon).", "Together these used 39 vCPU-hours."]}}